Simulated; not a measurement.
{"film": "amorphous InGaZnO₄ of low density (4.75 g/cm³)", "defect": "one added H", "method": "Plane-wave PAW DFT in VASP 6.6.1, with the potentials In_d, Ga_d_GW, Zn, O and H, at 450 eV, in a periodic amorphous cell of about 72 metal atoms, made self-consistent at the one k-point (¼, ¼, ¼). Each run begins with a rough one in PBEsol, which in a charged cell gives a BRMIX warning, as it starts from neutral atoms. Every run is a single point at a structure that r²SCAN relaxed in our DFT code, in a cell that a learned potential had quenched. A defect's structure is a minimum from a search about one site. It needn't be the lowest there, nor its charge the stable one. The cell has one defect for about 100 O, and a uniform background cancels any charge. Its O are matched to the perfect film's by the least movement, which also names any vacant site, and a distance from the defect is from the nearest of that site and its H. r²SCAN and LAK are meta-GGAs, and HSE06 is a screened hybrid. A shift is a core electron's binding energy, as XPS sees it, less its element's mean in the perfect cell. An initial-state shift has no hole, and is that of the depth of r²SCAN's 1s level, for the metals too. A shift with the hole comes from the cost in total energy of taking an electron from one atom's O 1s, In 3d, Ga 2p or Zn 2p shell and out of the cell, while the valence electrons relax, without spin, and the atoms and the other core electrons are held. That cost less the 1s level's depth is set against its mean over eight O, or two atoms of that metal, drawn at random from the perfect cell, and the difference is added to the initial-state shift. A defect's cell is aligned with the perfect one on the levels of the half of the atoms that lie furthest from the defect. The atoms described are any hydroxyl's O, the nearest metal to any H on metal and, where electrons are trapped, the nearby metal or pair of metals whose spheres gain most s electrons in r²SCAN. Beside an H, those must also match the metals that hold the electrons in our DFT code. If that leaves no O or no metal, the most changed one is added, which is that within 4 Å whose 1s level the defect moves most, up or down. In, Ga and Zn count as bonded to O within 2.65, 2.35 and 2.5 Å, and to H within 2.45, 2.2 and 2.25, and H to O within 1.3.", "film's_making": "The film is modelled by 8 cubic, periodic and stoichiometric cells of 168 atoms, with no surface and no hydrogen of their own. A learned potential cooled each from a melt, at 10 K/ps from 1,900 to 700 K, in a swollen box that it then released, which left it less dense, with wider voids. r²SCAN relaxed the cells to zero pressure, though a cube keeps a shear stress of about 1 GPa, and aged them: it put a vacancy (neutral, and +2) or a proton at each O, or a hydride beside each metal atom, relaxed, undid that and relaxed again, and kept any form that was over 0.04 eV lower with no O–O or metal–metal bond. A wider search can still find lower ones. A sputtered or ALD film isn't made so, and its structure may differ.", "known_errors": "An initial-state shift can have the wrong sign beside a defect: in our first 450 or so defects, r²SCAN's hole added 0.4 to 1.0 eV at a hydroxyl, and took 0.3 to 1.0 eV from a metal with trapped electrons, 0.2 ± 0.1 from a hydride's metal and 0.1 ± 0.2 from an O beside a vacancy. Beside a charged defect that was alone, with no free carriers, the shifts would be roughly 0.2 eV higher for each positive charge and lower for each negative one, which can be 100% of them, and that isn't added. The few drawn atoms leave the zero of the shifts with a hole unsure by about 0.04 eV, or 8% of a shift of 0.5 eV. In five defects' cells, a cutoff of 600 eV or four k-points moved r²SCAN's shifts by at most 0.01 eV, or 2% of their mean size. Between gases, such shifts were within about 5% of those of PySCF with all electrons, though each metal had only two or three gases. No larger cell was tried, and no second code has repeated a film.", "lab_check": "Against hydroxyls' measured O 1s shifts in eight crystalline hydroxides and oxyhydroxides, r²SCAN's were 14% (0.16 eV) off on average, mostly too small, which passes our bar of 25%. LAK's and HSE06's were 12% off. In amorphous InGaZnO₄, ZnGa₂O₄ and ZnAl₂O₄, seven separations of O 1s from a metal's line, less the same in that metal's own oxide, were 92% (0.23 eV) off in r²SCAN, which misses that bar, though the sources themselves scatter by 0.1 to 0.3 eV. The shifts of metal–metal bonds in GaSe and InSe had the right sign and were 33% too small, but are too few for a test. No shift at a vacancy or a hydride was checked.", "series": "XPS shifts: added H atoms in amorphous InGaZnO₄ of low density (4.75 g/cm³)", "cell": {"name": "cell 1, site 100", "atoms_with_no_defect": "In24 Ga24 Zn24 O96", "side_Å": 13.92, "film's_density_g/cm³": 4.75}, "charge": "−1", "hydrogen_is": "H on metal", "atoms_within_4_Å_of_the_defect_or_described_below,_by_their_numbers_in_this_cell,_xyz_in_Å": "H 168: 0.00 0.00 0.00; Zn 53: 0.91 1.29 0.43; In 0: 0.77 -1.97 -0.09; Zn 63: -1.92 0.88 0.29; O 160: -1.12 -1.95 -1.05; O 79: 0.99 -1.47 1.91; O 99: -1.74 1.07 -1.64; O 93: -0.55 2.56 0.67; O 117: 1.86 -1.28 -1.74; O 96: -1.78 0.61 2.21; Ga 35: -1.81 -0.67 -2.25; O 165: 2.63 1.40 -0.51; O 100: 1.98 1.19 2.08; In 4: -0.65 -0.84 3.06; Ga 40: 3.21 -0.30 -0.98; Ga 26: 2.66 -0.58 2.20; O 90: 3.31 -1.43 0.58; Zn 70: 1.20 -0.84 -3.45; O 73: -0.77 -0.70 -3.76; O 83: -3.88 0.56 0.15", "about_this_form": ["This form came from a search for H on metal, which usually isn't the lowest at this charge: in r²SCAN a hydroxyl beside a metal–metal bond is often lower."], "atoms": [{"line": "O 1s of atom 79", "is": "the most changed O within 4 Å", "neighbours_(and_how_many_O_each_metal_has)": "Ga at 1.92 Å (5 O), In at 2.08 Å (4 O), In at 2.10 Å (4 O)", "from_the_defect_Å": 2.61, "in_the_perfect_film": "Ga at 2.03 Å (5 O), In at 2.09 Å (5 O), In at 2.16 Å (4 O), Zn at 2.21 Å (4 O)", "moved_from_there_Å": 0.95, "initial-state_shift_in_r²SCAN_eV": -0.23, "of_which_the_change_from_the_perfect_film_eV": -0.8, "shift_with_the_hole_eV": {"r²SCAN": -0.34, "LAK": -0.33, "HSE06": -0.33}}, {"line": "Zn 2p of atom 53", "is": "the nearest metal to an H on metal", "neighbours": "O at 1.94, 1.96 and 1.98 Å; H at 1.64 Å; nearest metal Zn at 2.85 Å", "from_the_defect_Å": 1.64, "in_the_perfect_film": "O at 1.89, 1.94, 1.95 and 2.21 Å; nearest metal Ga at 2.89 Å", "moved_from_there_Å": 0.19, "initial-state_shift_in_r²SCAN_eV": 0.19, "of_which_the_change_from_the_perfect_film_eV": -0.09, "shift_with_the_hole_eV": {"r²SCAN": -0.27, "LAK": -0.3, "HSE06": -0.28}}], "other_atoms_within_4_Å": {"columns": "the atom (and its neighbours), its distance from the defect in Å, its initial-state shift in r²SCAN, and the change in that from the perfect film, in eV", "rows": ["In 0 (4 O and 1 H, was 5 O) 2.12 0.15 -0.24", "Zn 63 (4 O and 1 H, was 4 O) 2.13 0.16 -0.07", "O 160 (InGa2) 2.49 0.38 -0.12", "O 99 (GaZn2) 2.62 -0.11 -0.24", "O 93 (InGaZn2) 2.70 0.04 -0.29", "O 117 (InGaZn) 2.85 0.04 -0.17", "O 96 (In2Zn) 2.90 -0.16 -0.06", "Ga 35 (4 O) 2.96 -0.23 -0.02", "O 165 (InGaZn) 3.02 -0.27 -0.13", "O 100 (InGaZn2) 3.11 -0.41 0.07", "In 4 (4 O) 3.24 0.24 -0.24", "Ga 40 (4 O) 3.36 -0.26 -0.13", "Ga 26 (5 O) 3.50 0.02 -0.31", "O 90 (Ga3, was InGa3) 3.65 0.45 -0.33", "Zn 70 (4 O) 3.75 0.07 0.03", "O 73 (Ga2Zn) 3.90 0.30 0.00", "O 83 (InZn3) 3.92 -0.23 0.01"]}, "initial-state_shifts_in_r²SCAN_of_the_cell's_96_O": {"mean_change_from_the_perfect_film_of_the_11_within_4_Å_eV": -0.19, "greatest_eV": {"here": 1.22, "at_the_same_sites_in_the_perfect_film": 1.22}, "number_over_+0.8_eV": {"here": 3, "at_the_same_sites_in_the_perfect_film": 2}}, "rough_addition_to_the_shifts_beside_the_defect_if_it_were_alone,_with_no_background_or_free_carriers,_as_a_point_charge_in_the_film's_calculated_static_permittivity_eV": -0.31, "mean_seconds_for_one_hole_on_16_vCPUs,_with_the_last_two_starting_from_r²SCAN's_orbitals": {"the start in PBEsol": 353, "r²SCAN": 540, "LAK": 619, "HSE06": 2145}, "run_times": ["r²SCAN ground state, with core levels and field gradients, in VASP, 2 runs (168 to 169 atoms): 685 to 799 s each on 16 vCPUs (AMD EPYC).", "single points with a core hole in r²SCAN, then LAK, then HSE06, in VASP, 2 runs (169 atoms): 2,792 to 4,529 s each on 16 vCPUs (AMD EPYC, Intel Xeon).", "LAK ground state, with core levels and field gradients, in VASP (169 atoms): 689 s on 16 vCPUs (Intel Xeon).", "HSE06 ground state, with core levels and field gradients, in VASP (169 atoms): 4,107 s on 16 vCPUs (AMD EPYC)."]}